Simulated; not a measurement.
{"formula": "CrRh4Al3", "space_group": "Pmmm", "property": "relaxed structure and formation energy", "method": {"name": "r²SCAN", "program": "dft", "known_error": "On magnetic metals in our tests, it missed measured formation enthalpies by 0.08 eV per atom and volumes by 2% on average. Its competing phases and elements may have used any of our builds. Put on one zero, their energies agreed within 0.13 meV per atom in nine of ten, but about one magnetic run in fifty ended in another state."}, "notes": ["A learned potential took the relaxation's first steps, and DFT finished it. No distortion of lower symmetry was looked for, except any that an order of spins or orbitals brings, so the crystal may be unstable against one.", "The hull is built from a list of measured and predicted phases of these elements, in the same method. Most of those were relaxed by a learned potential and then loosely by DFT, which in a few left the potential's cell as it was.", "In our tests the cohesive energies of 22 transition metals missed by 0.4 eV per atom on average, and a compound carries its elements' errors in proportion.", "The states at the Fermi level are averaged over about 0.1 eV.", "A label such as Rh1 counts that element's sites, in the structure's order.", "The formation energy is relative to antiferromagnetic bcc Cr, fcc Rh and fcc Al.", "Our list of phases has no other structure of this formula, so none was compared.", "r²SCAN puts the magnetic metals Cr, Fe and Co too low in energy beside many of their compounds, so one that has been made can seem unstable, most of all where that element is among its competing phases. In our tests, the formation energies of CoSb, Co₂P, Zr₂Co, HfCo₂, FeGe, FeSi and Cr₃Si lay about 0.1 to 0.2 eV per atom above measured ones, but those of Pt's alloys with Cr or Fe (CrPt₃, FePt, FePt₃ and Fe₃Pt) lay about as far below.", "r²SCAN can give a metal moments that are too large, or that the real one lacks, and can choose the wrong order."], "structure": {"cell": {"a": 2.987, "b": 4.234, "c": 8.468}, "sites": [["Cr", "1a", 0, 0, 0], ["Rh", "1f", 0.5, 0.5, 0], ["Rh", "1h", 0.5, 0.5, 0.5], ["Rh", "2s", 0.5, 0, 0.2555], ["Al", "1c", 0, 0, 0.5], ["Al", "2r", 0, 0.5, 0.2478]], "relaxed_in": "r²SCAN", "before_relaxation": {"source": "a calculated one from the Alexandria database", "space_group": "Pmmm", "cell": {"a": 3.004, "b": 4.274, "c": 8.523}, "sites": [["Cr", "1a", 0, 0, 0], ["Rh", "1f", 0.5, 0.5, 0], ["Rh", "1h", 0.5, 0.5, 0.5], ["Rh", "2s", 0.5, 0, 0.2547], ["Al", "1c", 0, 0, 0.5], ["Al", "2r", 0, 0.5, 0.2463]]}}, "values": {"formation_energy_eV_per_atom": -0.913, "energy_above_hull_meV_per_atom": 4, "cohesive_energy_eV_per_atom": 5.42, "band_gap_eV": 0.0, "states_at_fermi_level_per_eV_per_atom": 0.49, "unenhanced_sommerfeld_coefficient_mJ_per_K2_per_mol_of_atoms": 1.15, "density_g_per_cm3": 8.44, "volume_Å3_per_atom": 13.39, "magnetic_order": "antiferromagnetic", "kind_of_order_is_decided_in_this_method": true, "net_moment_μB_per_formula_unit": 0.0, "dimensions_of_bonding": 3, "is_polar": false, "nearest_neighbours_Å": {"Rh–Al": 2.55, "Cr–Rh": 2.59}, "neighbours": {"Cr": "8 Rh (4 at 2.59 and 4 at 2.63 Å), 4 Al at 2.98 Å and 2 Cr at 2.99 Å", "Rh1": "4 Al at 2.58 Å, 4 Cr at 2.59 Å and 6 Rh (2 at 2.99 and 4 at 3.03 Å)", "Rh2": "8 Al (4 at 2.59 and 4 at 2.61 Å) and 6 Rh (4 at 2.96 and 2 at 2.99 Å)", "Rh3": "6 Al (2 at 2.55 and 4 at 2.59 Å), 2 Cr at 2.63 Å and 6 Rh (2 at 2.96, 2 at 2.99 and 2 at 3.03 Å)", "Al1": "8 Rh (4 at 2.55 and 4 at 2.59 Å) and 6 Al (2 at 2.99 and 4 at 3.01 Å)", "Al2": "8 Rh (2 at 2.58, 4 at 2.59 and 2 at 2.61 Å), 2 Cr at 2.98 Å and 4 Al (2 at 2.99 and 2 at 3.01 Å)"}, "lowest_mixture_of_other_formulas": [{"formula": "CrRh6Al5", "space_group": "Immm", "share_of_atoms": 0.9, "formation_energy_eV_per_atom": -1.003, "structure_is_by_analogy": true}, {"formula": "CrRh", "space_group": "P4/mmm", "share_of_atoms": 0.1, "formation_energy_eV_per_atom": -0.15, "structure_is_by_analogy": true}], "energy_above_that_mixture_meV_per_atom": 4}, "run_times": {"relaxation_and_ground_state": ["The learned potential PET-OMat, first guess at the structure, which DFT may not use (8 atoms): 12 s on 4 vCPUs (AMD EPYC).", "r²SCAN single point, 7 runs (8 atoms, spin-polarised): from 8 s (80 k-points) to 17 s (512 k-points, light settings) on 4 vCPUs (AMD EPYC), summing to 1.7 min.", "r²SCAN single point, 11 runs (spin-polarised): from 7 s (8 atoms, 840 k-points) to 27 s (32 atoms, 128 k-points, light settings) on 16 vCPUs (AMD EPYC), summing to 2.5 min.", "r²SCAN relaxation, 2 runs (spin-polarised): 11 s (8 atoms, 378 k-points, 5 steps) and 18 s (16 atoms, 245 k-points, 4 steps) on 16 vCPUs (AMD EPYC).", "r²SCAN single point with band energies (16 atoms, 420 k-points, bands at 202 k-points, spin-polarised): 38 s on 16 vCPUs (AMD EPYC).", "Together these used 66 vCPU-minutes."]}}